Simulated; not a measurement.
{"formula": "Nd3CoAlS7", "space_group": "P6_3", "property": "vacancy", "of": {"defect": "Al vacancy", "charge": 0}, "method": {"name": "r²SCAN supercell, relaxed in a fixed cell", "program": "our DFT code", "known_error": "In 25 pure metals the vacancy's energy was 0.3 eV from the measured one on average and up to 1.1 eV off, and five vacancies other than O's in compounds with a gap were 0.2 to 1.1 eV too low; no alloy or metallic compound was checked, and of magnetic compounds only two oxides, whose O vacancies were 0.3 and 0.9 eV too high."}, "notes": ["Only the neutral defect was calculated, though in a crystal with a gap a charged one may cost less.", "The remaining notes are on the crystal's structure and ground state.", "Nd is calculated as trivalent, with its 4f electrons held in the core, so their moment and levels are left out. Its PAW file is pslibrary's, regenerated with an added f projector that was set by agreement with VASP.", "r²SCAN can choose the wrong magnetic order, or give one to a crystal that really has none."], "caution": "The crystal's structure or ground state is in some doubt; see the notes after the results.", "values": {"formation_energy_with_its_atom_put_in_its_element_eV": null, "element_as": null, "change_of_net_moment_without_4f_moments_muB": null}, "structure": {"cell": {"a": 9.903, "c": 6.196}, "sites": [["Nd", "6c", 0.153, 0.3765, 0], ["Co", "2a", 0, 0, 0.3145], ["Al", "2b", "1/3", "2/3", 0.4237], ["S", "2b", "1/3", "2/3", 0.7826], ["S", "6c", 0.0961, 0.23, 0.5806], ["S", "6c", 0.095, 0.5719, 0.278]], "relaxed_in": "r²SCAN", "starting_structure": "a calculated one from the Materials Project"}, "ground_state": {"method": "r²SCAN", "program": "our DFT code", "energy_above_hull_meV_per_atom": 12, "magnetic_order_without_4f_moments": "antiferromagnetic", "kind_of_order_is_decided_in_this_method": false}, "notes_on_the_results": {"notes": ["Its energy isn't settled. It changes the moments of atoms over 5.3 Å away by up to 2.5 μB, so the supercell has left the crystal's magnetic state. In a supercell of 96 atoms that repeats every 11.7 Å, the calculation gave 5.73 eV for the vacancy, against fcc Al (space group Fm-3m). Relaxed again without the vacancy, the supercell stays 0.06 eV above the undistorted crystal, so the vacancy is set against the undistorted one, with only 0.05 eV taken off for that. The cell's net moment changed by 1.00 μB. A lone vacancy's energy in this crystal may be very different, so nothing here counts as a value. A learned potential (PET-OMat) gave DFT its first guess. Eight further starting structures for DFT had a new bond between two of the vacancy's anions, or one anion moved into the empty site. Those gave no clearly lower form.", "The remaining notes are on the crystal's structure and ground state.", "In its magnetic order, a distortion shifts atoms by up to 0.02 Å, which is averaged out in the structure that is given.", "Without a U, the gap in r²SCAN of a compound with moments on an open d shell can be several times too narrow."]}, "run_times": {"this_property": ["The learned potential PET-OMat, relaxations of a supercell with a vacancy (95 atoms, 1 defect position): 51 s on 16 vCPUs (Intel Xeon).", "Our DFT code, r²SCAN relaxation in a fixed cell, 11 runs (9 k-points, spin-polarised): from 5.9 min (95 atoms, 9 steps) to 9.3 min (95 atoms, 17 steps) on 16 vCPUs, summing to 81 min.", "Our DFT code, r²SCAN single point, 11 runs (spin-polarised): from 41 s (48 atoms, 18 k-points) to 6.9 min (95 atoms, 24 k-points) on 16 vCPUs, summing to 36 min.", "Together these used 31 vCPU-hours.", "Its runs, timed or not, include those on the perfect crystal, but not any shared ones behind its element's energy."]}}